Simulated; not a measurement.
{"formula": "MgCdS2", "space_group": "R-3m", "property": "effective masses", "method": {"name": "r²SCAN without spin–orbit coupling or phonons, as the bare bands' conductivity masses, averaged over each edge's carriers at 300 K", "program": "The DFT code and BoltzTraP2 26.3.1", "known_error": "In our tests against HSE06 with spin–orbit coupling, r²SCAN's mean masses were 8% off for the electrons of 12 semiconductors and 13% off for the holes of nine, which were mostly too light."}, "notes": ["A carrier's mass is the harmonic mean over directions.", "The distance to the next band is the least at one k-point, among the states within 0.1 eV of the edge.", "Spin–orbit coupling splits a degenerate valence top, and can make the holes' density-of-states mass lighter.", "Coordinates of k are in the reciprocal axes of the conventional cell.", "The remaining notes are on the crystal's structure and ground state.", "The gap in r²SCAN is typically 20 to 30% too narrow, by our tests."], "caution": "The crystal's structure or ground state is in some doubt; see the notes after the results.", "values": {"electron_mass_mₑ": 0.31, "electron_masses_by_direction_mₑ": {"in the ab plane": 0.32, "along c": 0.29}, "electron_density_of_states_mass_mₑ": 0.67, "effective_density_of_conduction_states_at_300_K_per_cm3": 1.4e+19, "conduction_bottom_at": "zone-boundary point k = (0, 0.5, 1)", "distance_to_the_next_conduction_band_eV": 2.53, "hole_mass_mₑ": 1.2, "hole_masses_by_direction_mₑ": {"in the ab plane": 1.2, "along c": 1.0}, "hole_density_of_states_mass_mₑ": 4.3, "effective_density_of_valence_states_at_300_K_per_cm3": 2.3e+20, "valence_top_at": "zone-boundary point k = (0, 0, 1.5)", "distance_to_the_next_valence_band_eV": 0.0}, "structure": {"cell": {"a": 3.774, "c": 18.505}, "sites": [["Mg", "3a", 0, 0, 0], ["Cd", "3b", 0, 0, 0.5], ["S", "6c", 0, 0, 0.2541]], "relaxed_in": "r²SCAN", "starting_structure": "a calculated one from the Alexandria database"}, "ground_state": {"method": "r²SCAN", "program": "dft", "energy_above_hull_meV_per_atom": 60, "magnetic_order": "none"}, "notes_on_the_results": {"notes": ["Two bands meet at the valence top, to within 5 meV.", "The remaining notes are on the crystal's structure and ground state.", "Another structure of this formula, one built by analogy in space group P-4m2, lies 42 meV per atom below the crystal."]}, "run_times": {"this_property": ["r²SCAN single point with band energies, 5 runs (4 atoms, 108 k-points): from 6 s (bands at 98 k-points) to 10 s (bands at 320 k-points) on 4 vCPUs (AMD EPYC), summing to 43 s.", "BoltzTraP2, band interpolation and Boltzmann transport (4 atoms, 6 bands, 608 irreducible k-points): 9 s on 4 vCPUs (Intel Xeon).", "Together these used 3.5 vCPU-minutes."]}}